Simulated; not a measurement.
{"formula": "Li2BeSiS4", "space_group": "I-4", "property": "orbital make-up of the electronic states", "method": {"name": "r²SCAN, with Löwdin's projections of the states", "program": "our DFT code", "known_error": "In our tests on 61 crystals, our DFT code and VASP agreed within 0.05 eV on a centre and 1 point on a share nine times in ten, but another choice of orbitals often changes a share by 10 to 60% of itself, and typically moves a centre by 0.1 eV, or by 0.3 for an early metal's d and 0.7 for a metal's p."}, "notes": ["Our DFT code projects the states on free atoms' orbitals, made orthogonal by Löwdin's method, and our own script averages over energy, so counts and shares are approximate.", "A shell's centre is the mean energy of the middle 80% of its filled states, over all its element's atoms, and its marks are the means around their 10% and 90% points. Its count includes its share of the bonds, so a formally empty shell has one too.", "Energies are from the valence-band top, and states are counted down to −17 eV. A shell may have gaps between its marks, so its centre is a mean and needn't be a level. Weight in a distant band can pull a mark far out, and the centre too.", "The shares of the highest filled and the lowest empty state are means over any states that are degenerate with them. Those within 0.3 eV can differ, since a flatter band nearby can outweigh that state.", "The remaining notes are on the crystal's structure and ground state.", "The gap in r²SCAN is typically 20 to 30% too narrow, by our tests."], "caution": "Some of these results are doubtful; see the notes after them.", "structure": {"cell": {"a": 5.488, "c": 9.454}, "sites": [["Li", "2a", 0, 0, 0], ["Li", "2c", 0, 0.5, 0.25], ["Be", "2b", 0, 0, 0.5], ["Si", "2d", 0, 0.5, 0.75], ["S", "8g", 0.2033, 0.2516, 0.6226]], "relaxed_in": "r²SCAN", "starting_structure": "a calculated one from the Alexandria database"}, "values": {"filled_shells": {"Si 3p": {"electrons_per_atom": 2.2, "centre_eV": null, "lower_mark_eV": null, "upper_mark_eV": -2.2}, "S 3p": {"electrons_per_atom": 4.8, "centre_eV": -1.89, "lower_mark_eV": -4.6, "upper_mark_eV": -0.3}}, "shares_within_0.3_eV_of_the_valence_band_top_percent": {"S 3p": 96, "the rest": 4}, "shares_within_0.3_eV_of_the_conduction_band_bottom_percent": {"Si 3p": 27, "S 3p": 11, "the rest": 61}, "shares_of_the_highest_filled_state_percent": {"S 3p": 97, "the rest": 3}, "shares_of_the_lowest_empty_state_percent": {"Si 3p": 28, "S 3p": 11, "the rest": 62}}, "ground_state": {"method": "r²SCAN", "program": "our DFT code", "energy_above_hull_meV_per_atom": 0, "magnetic_order": "none"}, "notes_on_the_results": {"notes": ["Part of Si 3p lies far down, among the s bands, which pull its lower mark down to −12.1 eV, and can pull its centre too, which comes out at −6.05 eV, so neither is given as a value.", "The rest of the states lies in shells that aren't named, such as most elements' outer s, or in no orbital, as between the atoms. At the conduction-band bottom it is so large that the named shells are a poor description. Most metals' empty p shells aren't projected on, so their neighbours' counts and shares take in part of that weight."]}, "run_times": {"this_property": ["Our DFT code, r²SCAN single point with density of states (8 atoms, 6×6×6 k-mesh, 12×12×12 k-mesh for the density of states): 10 s on 16 vCPUs (Intel Xeon)."]}}